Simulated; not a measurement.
{"formula": "Sc5Si3", "space_group": "P6_3/mcm", "property": "lattice thermal conductivity", "of": {"temperature_K": 300}, "method": {"name": "the phonons' Boltzmann equation with three-phonon, four-phonon and isotope scattering but none by electrons, and wave-like tunnelling between branches, on forces from r²SCAN", "program": "The DFT code, phono3py 4.13 and FourPhonon 1.3, with our own scripts for the force constants", "known_error": "In our test on six metals, against the lattice's part in published calculations that have the electrons' scattering, three came within 15% and three were about 2 to 4 times too high, and four carbides and nitrides that we checked for their high values were 4 to 9 times too high."}, "notes": ["The conductivity is a mean over directions, for the perfect lattice as it is at 0 K, whether or not that survives to this temperature.", "The force constants were fitted to the forces in 54 randomly displaced supercells, without the long-range forces of Born charges, which need a gap.", "In r²SCAN the crystal has no gap, or one of under 0.1 eV. Heat that electrons carry, which is most of a good metal's, is left out, and so is their scattering of phonons. In our test, InAs, InSb and black phosphorus, whose calculated gaps are under 0.1 eV, came within 13% of their measured conductivities. Cu, TiC and θ-TaN came within 15% of the lattice's part in published calculations that have that scattering, but W was 4 times as high. Al was about 2 to 3.5 times as high as published even without it.", "The strongest bonds set the cubic forces' share, which says little of a loosely held atom.", "The carriers' medians are weighted by the heat that each mode carries, and that of the free path needn't be the product of the other two. These medians follow whichever modes still carry the heat, so more scattering can raise them.", "Branches are counted from the lowest at each wavevector.", "The phonons' mesh has 441 wavevectors, and a listed mode's share of the heat is that of all its equivalent wavevectors together. The modes nearest Γ also stand for the longer waves that the mesh misses, so their shares, and those of the lowest frequencies, depend on the mesh.", "Tunnelling between branches is in the conductivity, and is left out of the shares of the heat and of the medians. Tunnelling isn't calculated again for any figure in grains, with one isotope or without four-phonon scattering.", "The grains' walls are taken to scatter every phonon.", "The heat capacity and the diffusivity too are the vibrations' alone.", "The supercells' electrons are smeared by 0.2 eV, which weakens any anomaly that comes from the Fermi surface.", "Wavevectors q are in the reciprocal axes of the conventional cell."], "caution": "The crystal's structure or ground state is in some doubt; see the notes after the results.", "values": {"conductivity_W_per_m_K": 6.7, "conductivity_by_axis_W_per_m_K": {"a": 7.3, "b": 7.3, "c": 5.3}, "isotopically_pure_conductivity_W_per_m_K": 6.7, "conductivity_in_100_nm_grains_W_per_m_K": 4.3, "lattice_thermal_diffusivity_mm2_per_s": 3.5, "isochoric_heat_capacity_MJ_per_m3_K": 1.91, "heat_carriers": {"median_free_path_nm": 46, "median_speed_km_per_s": 4.5, "median_lifetime_ps": 9.3, "percent_of_heat_capacity_that_carries_half_the_heat": 0.7}, "frequency_below_which_heat_is_carried_cm-1": {"50%": 85, "90%": 188}, "percent_of_heat_by_frequency_cm-1": {"0 to 50": 24, "50 to 75": 22, "75 to 100": 16, "100 to 125": 17, "125 to 150": 6, "150 to 175": 4, "175 to 200": 4, "200 to 225": 4, "over 225": 4}, "percent_of_heat_by_branch": {"1": 14, "2": 23, "3": 14, "4": 7, "5": 20, "6": 1, "7 to 48": 21}, "modes_that_carry_the_most_heat": [{"branch": 2, "at": "q = (1/7, 0, 0)", "equivalent_wavevectors": 6, "frequency_cm-1": 35, "speed_km_per_s": 5.0, "lifetime_ps": 48, "percent_of_heat": 6.1}, {"branch": 4, "at": "q = (1/7, 0, 0)", "equivalent_wavevectors": 6, "frequency_cm-1": 56, "speed_km_per_s": 7.9, "lifetime_ps": 18, "percent_of_heat": 5.6}, {"branch": 5, "at": "q = (1/7, 0, 1/9)", "equivalent_wavevectors": 12, "frequency_cm-1": 70, "speed_km_per_s": 7.2, "lifetime_ps": 12, "percent_of_heat": 5.2}, {"branch": 2, "at": "q = (1/7, 0, 1/9)", "equivalent_wavevectors": 12, "frequency_cm-1": 45, "speed_km_per_s": 4.7, "lifetime_ps": 25, "percent_of_heat": 4.9}, {"branch": 1, "at": "q = (1/7, 0, 0)", "equivalent_wavevectors": 6, "frequency_cm-1": 33, "speed_km_per_s": 4.6, "lifetime_ps": 44, "percent_of_heat": 4.7}, {"branch": 5, "at": "q = (1/7, 1/7, 1/9)", "equivalent_wavevectors": 12, "frequency_cm-1": 103, "speed_km_per_s": 7.0, "lifetime_ps": 11, "percent_of_heat": 3.6}, {"branch": 1, "at": "q = (1/7, 0, 1/9)", "equivalent_wavevectors": 12, "frequency_cm-1": 44, "speed_km_per_s": 4.5, "lifetime_ps": 17, "percent_of_heat": 2.9}, {"branch": 5, "at": "q = (1/7, 1/7, 0)", "equivalent_wavevectors": 6, "frequency_cm-1": 96, "speed_km_per_s": 7.4, "lifetime_ps": 14, "percent_of_heat": 2.8}], "heat_capacity_weighted_anharmonic_linewidth_percent_of_frequency": 1.3, "cubic_forces_at_classical_thermal_displacements_percent_of_harmonic": 14, "four_phonon_percent_of_heat_carrying_phonons_scattering": 9, "tunnelling_percent_of_conductivity": 5}, "structure": {"cell": {"a": 7.888, "c": 5.834}, "sites": [["Sc", "4d", "1/3", "2/3", 0], ["Sc", "6g", 0.242, 0, 0.25], ["Si", "6g", 0.6057, 0, 0.25]], "relaxed_in": "r²SCAN", "starting_structure": "a calculated one from the Materials Project"}, "ground_state": {"method": "r²SCAN", "program": "dft", "energy_above_hull_meV_per_atom": 0, "magnetic_order": "none"}, "notes_on_the_results": {"notes": ["The conductivity would be 12% higher without four-phonon scattering, and unchanged in the relaxation-time approximation.", "Our own correction for the longest sound waves, which phono3py's mesh samples poorly, gives 15% of the conductivity.", "A separate calculation of its harmonic spectrum, by frozen waves, found no imaginary mode at its own wavevectors.", "The remaining notes are on the crystal's structure and ground state.", "Learned potentials relaxed some other structures of this formula and put them higher, and DFT didn't calculate them, so one may still be lower."]}, "run_times": {"this_property": ["Drawing of randomly displaced supercells: 1 s on 4 vCPUs (Intel Xeon).", "r²SCAN single point, 58 runs: from 16 s (48 atoms, 20 k-points) to 2.9 min (64 atoms, 24 k-points) on 16 vCPUs, summing to 65 min.", "phono3py and FourPhonon, phonon Boltzmann transport with three-phonon scattering and randomly sampled four-phonon processes, after a fit of force constants to given forces (16 atoms, 441 three-phonon q-points): 1.9 min on 16 vCPUs (Intel Xeon).", "Together these used 18 vCPU-hours."]}}